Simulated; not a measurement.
{"formula": "TlAlF4", "space_group": "C2/c", "property": "electronic permittivity and Born charges", "method": {"name": "HSE06 perturbation theory, with the ions held, on the structure from r²SCAN", "program": "dft", "known_error": "In our tests of HSE06 on 19 crystals without moments, the electronic permittivity was typically 2% from the measured one, and at worst 35% too low."}, "notes": ["The indices and the reflectance, at normal incidence, hold well below the gap and above the vibrations, and the polarisability is by Clausius and Mossotti's relation. A single permittivity is a mean over directions, and the single index and the reflectance follow from the mean electronic permittivity. The principal indices are listed lowest first, and the birefringence is their spread.", "Tensors have x along a and y in the plane of a and b, and a Born tensor is that of the atom at its site's listed position, with a row for each direction of the field. An element's sites are numbered in the structure's order.", "The structure's stability wasn't tested in HSE06.", "The values leave out spin–orbit coupling.", "The remaining notes are on the crystal's structure and ground state.", "Without spin–orbit coupling, the gap in r²SCAN of a halide of Tl or Pb is typically about 10% too narrow.", "With spin–orbit coupling a gap in r²SCAN is usually too narrow, so it needn't be nearer the real one than the gap without."], "caution": "Some of these results are doubtful; see the notes after them.", "structure": {"cell": {"a": 13.588, "b": 5.071, "c": 5.097, "beta": 111.46}, "sites": [["Tl", "4e", 0, 0.2383, 0.25], ["Al", "4c", 0.25, 0.25, 0], ["F", "8f", 0.1126, 0.3133, 0.8568], ["F", "8f", 0.2291, 0.0375, 0.2662]], "relaxed_in": "r²SCAN", "starting_structure": "a calculated one from the Materials Project"}, "values": {"electronic_permittivity": 2.69, "refractive_index": 1.64, "principal_refractive_indices": [1.569, 1.676, 1.677], "birefringence": 0.108, "reflectance_below_the_gap": 0.059, "electronic_polarisability_Å3_per_formula_unit": 7.04, "electronic_permittivity_tensor": [[2.51, 0, -0.12], [0, 2.81, 0], [-0.12, 0, 2.76]], "born_charges_e": [{"site": "Tl", "mean": 1.73, "tensor": [[1.52, 0, -0.11], [0, 1.97, 0], [-0.12, 0, 1.71]]}, {"site": "Al", "mean": 3.15, "tensor": [[3.38, 0.05, 0.15], [0, 3.01, -0.06], [0.17, 0.07, 3.05]]}, {"site": "F1", "mean": -1.31, "tensor": [[-1.4, 0.16, -0.11], [0.19, -1.3, 0.08], [-0.1, 0.05, -1.23]]}, {"site": "F2", "mean": -1.13, "tensor": [[-1.05, -0.13, 0.09], [-0.13, -1.19, 0.41], [0.08, 0.41, -1.15]]}]}, "ground_state": {"method": "r²SCAN", "program": "dft", "energy_above_hull_meV_per_atom": 0, "magnetic_order": "none"}, "notes_on_the_results": {"notes": ["Those differ slightly, which adds to the error of any difference between the runs, and can by itself fail a check.", "The field's first k-mesh was too coarse, so HSE06's response is from a finer one."]}, "run_times": {"this_property": ["HSE06 single point (12 atoms, 16 k-points): 6 s on 16 vCPUs (AMD EPYC).", "HSE06 DFPT permittivity and Born charges with their ground state (12 atoms, 16 k-points): 3.1 min on 16 vCPUs (AMD EPYC).", "HSE06 DFPT permittivity and Born charges with their ground state (12 atoms, 60 k-points, further k-points of its own for the field's response): 68 s on 16 vCPUs (AMD EPYC).", "Together these used 70 vCPU-minutes."]}}